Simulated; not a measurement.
{"formula": "NbV2Pt9", "space_group": "P4/mmm", "property": "magnetic ground state among collinear orders", "method": {"name": "r²SCAN", "program": "dft", "known_error": "On metals of V to Ni other than oxides and halides in our tests, it told rightly whether a magnet has a net moment or is an antiferromagnet in 82 of 96, made strong magnets' net moments 14% too large on average, and gave moments to 13 of 22 that have no magnetic order. Its competing phases and elements may have used any of our builds. Put on one zero, their energies agreed within 0.13 meV per atom in nine of ten, but about one magnetic run in fifty ended in another state."}, "notes": ["The moments are spins alone, and a site's is that within a sphere whose radius is about 0.4 of its atom's shortest bond.", "A label such as Pt1 counts that element's sites, in the structure's order.", "The values with spin–orbit coupling rest on a further run, with no atom moved and the spins started along c. All the others leave it out.", "The polarisation is averaged over about 0.1 eV.", "Moments that are too large can reverse the polarisation's sign, as they do in iron.", "In our tests r²SCAN made most magnetic metals' net moments too large, a few by over half. A weak moment can be several times too large, and even a large one may not be real."], "caution": "Some of these results are doubtful; see the notes after them.", "structure": {"cell": {"a": 3.934, "c": 11.766}, "sites": [["Nb", "1a", 0, 0, 0], ["V", "2g", 0, 0, 0.339], ["Pt", "1c", 0.5, 0.5, 0], ["Pt", "2e", 0, 0.5, 0.5], ["Pt", "2h", 0.5, 0.5, 0.3338], ["Pt", "4i", 0, 0.5, 0.1667]], "relaxed_in": "r²SCAN", "starting_structure": "a calculated one from the Alexandria database"}, "values": {"magnetic_order": "ferromagnetic", "kind_of_order_is_decided_in_this_method": true, "net_moment_μB_per_formula_unit": 3.6, "magnetisation_T": 0.23, "site_moments_μB": {"Nb": 0.07, "V": 1.86, "Pt1": -0.03, "Pt2": -0.1, "Pt3": -0.07, "Pt4": -0.03}, "spin_polarisation_at_fermi_level_percent": 58, "with_spin_orbit": {"sizes_of_spin_moments_μB": {"V": 1.85}, "net_spin_moment_μB_per_formula_unit": 3.6}, "without_it_on_the_same_k_points": {"sizes_of_spin_moments_μB": {"V": 1.87}, "net_spin_moment_μB_per_formula_unit": 3.57}, "list_of_orders": [{"order": "parallel spins", "energy_meV_per_magnetic_atom": 0}, {"order": "spins opposed in none of the V–V pairs at 3.79 Å, none at 3.93 Å and all at 7.98 Å", "energy_meV_per_magnetic_atom": 9.3}, {"order": "spins opposed in none of the V–V pairs at 3.79 Å, 1/4 at 3.93 Å and none at 7.98 Å", "energy_meV_per_magnetic_atom": 46}, {"order": "spins opposed in all of the V–V pairs at 3.79 Å, all at 3.93 Å and all at 7.98 Å", "energy_meV_per_magnetic_atom": 65}]}, "ground_state": {"method": "r²SCAN", "program": "dft", "energy_above_hull_meV_per_atom": 20}, "notes_on_the_results": {"notes": ["By their coarse meshes of k-points, the list's energies can be several meV off.", "This is the lowest state found from 14 collinear starts. The list's distances and energies, per V, are from rougher runs with fewer k-points, on the structure relaxed from parallel spins. With the two compared states relaxed and with the full k-points, the best other state lies 6.5 meV per V higher. The list leaves out further states, from +67 up."]}}